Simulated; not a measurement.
{"formula": "CH6CaN2O10Re2", "space_group": "P-1", "property": "Bader charges", "method": {"name": "r²SCAN+rVV10, with Bader's analysis of the density", "program": "our DFT code", "known_error": "In our tests on over 100 crystals, our DFT code's and VASP's mean charges of an element differed by 0.01 e in the median, and by about 0.3 e at most, in perchlorates, where our DFT code's match a calculation with all the electrons."}, "notes": ["Sites are numbered by element in the order of the structure's list, and are given only where an element's atoms differ by 0.05 e or more.", "A Bader charge is not an oxidation state: in a salt it's usually smaller, and in an alloy it also counts how the atoms share the space.", "Our own script averages the atoms' charges, and gives any maximum of the density on a bond between two like atoms of a non-metal or metalloid to those atoms.", "The values leave out spin–orbit coupling.", "The remaining notes are on the crystal's structure and ground state.", "The gap in r²SCAN+rVV10 is typically 20 to 30% too narrow, by our tests."], "values": {"mean_charges_e": {"Ca": 1.69, "Re": 2.94, "C": 2.06, "O": -1.02, "N": -1.3, "H": 0.53}, "charges_of_unlike_sites_e": {"O1": -0.94, "O2": -1.32, "O3": -0.97, "O4": -0.94, "O5": -0.98, "O6": -1.25, "O7": -0.98, "O8": -0.9, "O9": -0.96, "O10": -0.97, "H1": 0.48, "H2": 0.62, "H3": 0.48, "H4": 0.63, "H5": 0.48, "H6": 0.46}, "mean_basin_volumes_Å3": {"Ca": 11.6, "Re": 11.5, "C": 3.6, "O": 16.8, "N": 15.8, "H": 2.7}}, "structure": {"cell": {"a": 7.212, "b": 8.977, "c": 8.897, "alpha": 110.88, "beta": 90.24, "gamma": 105.15}, "sites": [["Ca", "2i", 0.075, 0.2169, 0.4851], ["Re", "2i", 0.2141, 0.6677, 0.8328], ["Re", "2i", 0.3418, 0.618, 0.3541], ["C", "2i", 0.2572, 0.1215, 0.7604], ["O", "2i", 0.1272, 0.7619, 0.7215], ["O", "2i", 0.123, 0.0649, 0.6453], ["O", "2i", 0.0995, 0.4563, 0.7543], ["O", "2i", 0.1715, 0.7585, 0.0312], ["O", "2i", 0.2184, 0.4698, 0.4278], ["O", "2i", 0.2312, 0.0933, 0.2607], ["O", "2i", 0.2499, 0.7881, 0.4266], ["O", "2i", 0.3159, 0.5396, 0.1464], ["O", "2i", 0.4163, 0.3211, 0.5759], ["O", "2i", 0.4614, 0.7039, 0.8252], ["N", "2i", 0.24, 0.2306, 0.9034], ["N", "2i", 0.4196, 0.0732, 0.7405], ["H", "2i", 0.1288, 0.2807, 0.9108], ["H", "2i", 0.1835, -0.0169, 0.1783], ["H", "2i", 0.3509, 0.2899, 0.9922], ["H", "2i", 0.3343, 0.1574, 0.2199], ["H", "2i", 0.4256, 0.983, 0.6349], ["H", "2i", 0.4665, 0.8775, 0.1738]], "relaxed_in": "r²SCAN+rVV10", "starting_structure": "a calculated one from the Materials Project"}, "ground_state": {"method": "r²SCAN+rVV10", "program": "our DFT code", "energy_above_hull_meV_per_atom": 41, "magnetic_order": "none"}, "run_times": {"this_property": ["Our DFT code, r²SCAN+rVV10 single point with Bader charges (44 atoms, 80 k-points): 39 s on 16 vCPUs (AMD EPYC)."]}}